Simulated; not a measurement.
{"formula": "Ta4NiP", "space_group": "P4/mcc", "property": "electron–phonon coupling and superconductivity", "method": {"name": "Harmonic phonons and their coupling to the electrons by linear response in r²SCAN, without spin–orbit coupling, and then the isotropic Eliashberg equations, with an assumed μ* of 0.13, the conventional value (arXiv:cond-mat/9604124), which we take at the phonons' root mean square energy", "program": "dft", "known_error": "In our tests on 39 superconductors it gave 0.3 to 5.5 times the measured transition temperature, and typically 1.3 times, on 20 its λ was typically 1.5 times the value inferred from experiment, and a few metals that hardly superconduct, or don't, got transitions of up to 12 K."}, "notes": ["The mesh of phonons stands for a supercell 12 Å wide. The electrons' smearing of 0.4 eV, with which the phonons were calculated, can hide a weak charge-density wave. For the sums over the Fermi surface, the phonons and their coupling were interpolated onto a much denser mesh.", "Spin–orbit coupling is left out, which may matter with Ta.", "Our own script gets the gap at 0 K, which is Δ and not 2Δ, from the isotropic transition by Mitrović's fit, the coherence length from that gap, and the penetration depth from λ and the plasma energy, as means over directions for a crystal without defects.", "The remaining notes are on the crystal's structure and ground state.", "A real form can lie above another if it is made at high pressure or temperature. DFT can also misrank two forms, as r²SCAN puts rutile above anatase, and hcp Co above bcc."], "caution": "Some of these results are doubtful; see the notes after them.", "values": {"electron_phonon_coupling_lambda": 0.49, "lambda_by_the_element_that_moves": {"Ta": 0.39, "Ni": 0.05, "P": 0.06}, "three_lowest_branches_share_of_lambda_percent": 14, "most_strongly_coupled_share_of_the_zone_that_gives_half_of_lambda_percent": 47, "superconducting_temperature_K": 1.2, "superconducting_temperature_at_other_mu_star_K": {"0.10": 2.1, "0.16": 0.6}, "superconducting_temperature_anisotropic_K": 1.3, "superconducting_temperature_by_mcmillans_formula_K": 1.3, "superconducting_temperature_by_allen_and_dynes_formula_K": 1.4, "superconducting_gap_meV": 0.18, "gap_spread_percent": 47, "london_penetration_depth_nm": 75, "coherence_length_nm": 240, "sommerfeld_coefficient_with_phonon_enhancement_mJ_per_K2_per_mol_of_formula_units": 13, "states_of_both_spins_at_fermi_level_per_eV_per_atom": 0.63, "plasma_energy_eV": 3.2, "root_mean_square_fermi_speed_1e6_m_per_s": 0.31, "coupling_weighted_logarithmic_mean_phonon_energy_meV": 17, "coupling_weighted_root_mean_square_phonon_energy_meV": 21, "lambda_times_mean_square_phonon_energy_meV2": 220, "phonon_energy_below_which_half_of_lambda_lies_meV": 15, "highest_phonon_energy_meV": 47}, "structure": {"cell": {"a": 6.13, "c": 4.923}, "sites": [["Ta", "8m", 0.1612, 0.3365, 0], ["Ni", "2a", 0, 0, 0.25], ["P", "2c", 0.5, 0.5, 0.25]], "relaxed_in": "r²SCAN", "starting_structure": "a calculated one from the Materials Project"}, "ground_state": {"method": "r²SCAN", "program": "dft", "energy_above_hull_meV_per_atom": 129, "magnetic_order": "none"}, "notes_on_the_results": {"notes": ["The anisotropic transition temperature is from equations that let the gap vary over the Fermi surface, and follow the density of states away from the Fermi level. At a quarter of that temperature, the middle 90% of the states at the Fermi level have gaps of 0.15 to 0.24 meV, a spread of 47% of their mean.", "With an eighth of the points on the mesh for the Fermi surface, λ comes out within 1%, and the transition within 0.1 K. The full mesh's density of states is within 3% of the converged one. The phonons' own mesh wasn't refined. At q = (0.5, 0, 0) and q = (0.5, 0, 0.5) in the reciprocal axes of the cell that is given, where a distortion would double the primitive cell, the phonons are merely interpolated, so an instability there could be missed.", "The remaining notes are on the crystal's structure and ground state.", "The crystal lies 129 meV per atom above another structure of this formula, one from our own calculations in space group P4/nbm."]}, "run_times": {"this_property": ["r²SCAN single point, 2 runs (12 atoms): 10 s (48 k-points) and 15 s (448 k-points) on 4 vCPUs (Intel Xeon).", "r²SCAN relaxation (12 atoms, 200 k-points, 4 steps): 5 s on 16 vCPUs (AMD EPYC).", "r²SCAN DFPT electron–phonon coupling with its ground state, Boltzmann resistivity and Eliashberg equations (12 atoms, 216 k-points, 8-point q-mesh, 4,096-point fine k- and q-mesh): 69 min on 60 vCPUs (Intel Xeon).", "Together these used 69 vCPU-hours."]}}